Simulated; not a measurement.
{"property": "capture of carriers at a defect's level", "host": "monoclinic HfO₂", "formula": "HfO2", "space_group": "P2_1/c", "defect": "W on a site of Hf next to Zr on a site of Hf", "symbol": "W_Hf–Zr_Hf", "level": "(+2/+1)", "series": ["Capture at the levels of W_Hf–Zr_Hf in monoclinic HfO₂", "Capture at the (+2/+1) level of W_Hf in monoclinic HfO₂, alone and with a neighbouring defect", "Capture at the (+2/+1) level of Zr_Hf in monoclinic HfO₂, alone and with a neighbouring defect"], "method": "Every value is calculated by DFT, and not measured, in our plane-wave PAW DFT code. Each is under its method's name: the screened hybrid HSE06; DD-r²SCAN, which is r²SCAN with a share of 1/ε∞ = 0.22 of unscreened exact exchange; the middle-range hybrid HISS; or plain r²SCAN, whose gap is too narrow. The cell has 144 sites, on r²SCAN's lattice, with one mean-value k-point and smooth cutoffs centred on 510 eV (HSE06 and HISS) and 540 eV (DD-r²SCAN and r²SCAN). Each charge's start came from a search of many sites, shapes and spins in r²SCAN and HSE06, on an earlier build. HSE06 relaxed those starts. To find two states that a downhill path joins, one charge's structure is then given the other charge and relaxed. Each method relaxed both states at those spins, and followed each along the line through the minima, with closed shells kept unpolarised. Lower electronic states were searched for at both minima's structures, and not at the other points. The points take a looser SCF tolerance than the default, which moved a test's energy by under 0.2 meV. Where the carrier leaves its orbital on the defect, the difference of the two curves is extended as a straight line. Levels have Kumagai and Oba's correction (Phys. Rev. B 89, 195205), and count from that method's own band edges. The ions beyond the cell are added, as a second vibration that a point charge displaces, to the relaxation energies, Huang–Rhys factors, light, barriers and cross-sections. Cross-sections follow Alkauskas, Yan and Van de Walle (Phys. Rev. B 90, 075202), on each method's anharmonic curves. All take HSE06's electron–phonon coupling with the bands within 26 meV of the edge, uncorrected for the cell's charge, and a point charge's Sommerfeld factor at HSE06's harmonic mean mass. That analysis is by our own code. There is no spin–orbit coupling, dispersion term, vibrational entropy or narrowing of the gap by vibrations.", "lab_check": {"result": "This kind missed most of the marks that were set before it was compared with measurements. Only its levels passed. The figures are HSE06's, mostly for Si, Ge and GaN, and no gate oxide or silicon nitride was checked.", "levels": "Passed in HSE06 and DD-r²SCAN, and missed in the other two. 55 of 57 were found, and missed by 0.13 eV on average (10% of the gap), and by up to 0.67. DD-r²SCAN's missed by 0.13, HISS's by 0.18 and r²SCAN's by 0.28. Differences within a host missed by 0.14 eV, which is 90% of their mean size, though those over 0.2 eV had the right sign in 93% of pairs. The only three in oxides (Ga₂O₃ and ZnO) were all about 0.4 eV too shallow (34 to 71% of their depth). HSE06's gaps of GaN and AlN are 8% too narrow, and the other hybrids' 5 to 16% too wide. Oxides' gaps may be further off.", "relaxation_energies": "Missed. 20 were too large by 0.17 eV on average (53% of the measured mean), as an offset and not a factor, and the other hybrids' were larger still. In GaN about 0.07 eV of that comes from how the measured ones are defined. Changes within a host were good to 28%, and those over 0.1 eV had the right sign in 96% of pairs. Ten phonon energies were 37% too low, largely as they leave out the ions beyond the cell.", "light": "Missed. All 16 energies were too low, by 0.45 eV on average (17%; DD-r²SCAN's missed by 12% and HISS's by 11%) and by up to 1.3 in ZnO, though changes over 0.2 eV within a host all had the right sign. Ten widths in GaN were within 11% on average, but their order was unreliable.", "cross_sections": "Missed badly. 30 of 44 got a value. The 16 that release under three times their relaxation energy were off by a median factor of 10, and by up to 10⁵. The other 14 were off by a median factor of about 6,000, and by up to 10¹⁰ or more, nearly all too low, as were all 7 at attractive centres.", "barriers": "Missed. The cross-sections' own had a value for only 11, which missed by 0.02 eV on average, or as much as their size. Of the 16 classical barriers on the curves, 8 were under 0.1 eV, and the rest were 0.12 to 2.3 eV. So a high barrier or a small cross-section here doesn't show that the real capture is slow."}, "known_error": "A random sample, of 69 levels of 25 defects, was repeated in HSE06 in a cell about twice as large, at one k-point. In gaps over 2 eV the levels moved by 0.3% of the gap on average, the relaxation energies by 1.5% of their mean and the barriers by 5% of theirs. In narrower gaps those were 1.3%, 7% and 27%, the last mostly in a few cases. Cross-sections typically moved under twofold, but at worst by over 10⁵ (in Ge). By the later, fuller set of those repeats, about one in nine distances between the minima, and one in seven Huang–Rhys factors, moved by 10% or more. Searching 26 crossings in all coordinates changed their barriers by about 20% of their mean, and lowered 5 by over 0.1 eV. In a small cell, VASP's HSE06 repeated 172 sums of the two relaxation energies to 0.3% of their mean in the wider gaps, and to 0.5% in the narrower. In one more it ended in another electronic state, and was 55% higher. A barrier that rests on an extended curve is rough. Searching 61 defects again, with three times the random moves, found a lower state at 7 of their 183 stable charges (4%).", "definitions": "Q is the mass-weighted distance along the straight line from the higher charge's minimum (x = 0) to the lower's (x = 1). A charge's relaxation energy is its energy at the other's structure above its own minimum. Its phonon energy is from the cell's curvature along Q about that minimum, and its Huang–Rhys factor counts the phonons in its relaxation. A barrier on the curves is the least classical energy at which the two states meet, with the carrier at its band's edge. Tunnelling or a crossing off the line can make a real activation energy far lower, and a repulsive centre's field adds to it. Marcus's is (released − λ)²/4λ, for the mean relaxation energy λ, where the two are within twofold. A capture is inverted if it releases more than the final charge's relaxation energy. Light's energies are vertical ones, between the level and that band's edge. They're given where they lie in the gap and both charges keep the carrier on the defect, and don't show that it glows. A width is at half height, for a Gaussian. It takes one vibration along the line for all those in the cell, and so is narrower than they would give wherever soft and stiff ones both take part. A cross-section is for direct capture by many phonons alone, into one final structure, and is the coefficient over √(3kT/m), with the density-of-states mass. It leaves out capture through excited or hydrogen-like states, other vibrations, Auger capture and light, so a real one can be far larger. The carrier is taken to be in its band, though many oxides trap holes by themselves. A host's atom between the sites, with an empty site beside it, has sometimes just swung aside by about 1 Å, with its bonds whole. A small v is a vacancy.", "notes_with_values_in_HSE06_unless_they_name_another_method": ["In this host HSE06 traps a hole with no defect, about 0.11 eV from its band's edge. So a defect binds one only by as much as its level is deeper than that."], "band_gap_eV": {"HSE06": 5.72, "DD-r²SCAN": 6.58, "HISS": 6.58, "r²SCAN": 4.59}, "level_above_valence_band_eV": {"HSE06": 2.82, "DD-r²SCAN": 3.15, "HISS": 3.15, "r²SCAN": 2.24}, "distance_between_the_minima_u½Å": {"HSE06": 1.57, "DD-r²SCAN": 1.59, "HISS": 1.57, "r²SCAN": 1.51}, "longest_move_of_an_atom_Å": {"HSE06": 0.11, "DD-r²SCAN": 0.12, "HISS": 0.12, "r²SCAN": 0.11}, "part_of_each_relaxation_energy_from_ions_beyond_the_cell_eV": 0.28, "states": [{"charge": 2, "net_spin_μB": 0, "structure_in_HSE06": "One W lies on a 7-fold site of Hf, with 7 O at 1.85 to 2.19 Å. One Zr lies on a 7-fold site of Hf, with 7 O at 2.03 to 2.28 Å. Those two atoms are 3.44 Å apart.", "relaxation_energy_eV": {"HSE06": 0.9, "DD-r²SCAN": 0.93, "HISS": 0.98, "r²SCAN": 0.83}, "phonon_energy_meV": {"HSE06": 47, "DD-r²SCAN": 48, "HISS": 50, "r²SCAN": 46}, "Huang_Rhys_factor": {"HSE06": 17.0, "DD-r²SCAN": 17.0, "HISS": 17.0, "r²SCAN": 15.0}}, {"charge": 1, "net_spin_μB": 1, "structure_in_HSE06": "One W lies on a 7-fold site of Hf, with 7 O at 1.91 to 2.21 Å. One Zr lies on a 7-fold site of Hf, with 7 O at 2.04 to 2.25 Å. Those two atoms are 3.43 Å apart.", "relaxation_energy_eV": {"HSE06": 0.93, "DD-r²SCAN": 0.97, "HISS": 1.02, "r²SCAN": 0.86}, "phonon_energy_meV": {"HSE06": 46, "DD-r²SCAN": 47, "HISS": 49, "r²SCAN": 45}, "Huang_Rhys_factor": {"HSE06": 17.0, "DD-r²SCAN": 18.0, "HISS": 18.0, "r²SCAN": 16.0}}], "electron_capture": {"reaction": "W_Hf–Zr_Hf(+2) + e⁻ → W_Hf–Zr_Hf(+1)", "centre": "attractive", "energy_released_eV": {"HSE06": 2.89, "DD-r²SCAN": 3.43, "HISS": 3.43, "r²SCAN": 2.35}, "barrier_rests_on_an_extended_curve_in": "HSE06", "Marcus's_barrier_eV": {"HSE06": 1.07, "DD-r²SCAN": 1.6, "HISS": 1.48, "r²SCAN": 0.68}, "emitted_light_eV": {"HSE06": 1.96, "DD-r²SCAN": 2.45, "HISS": 2.41, "r²SCAN": 1.49}, "its_width_at_0_K_eV": {"HSE06": 0.55, "DD-r²SCAN": 0.57, "HISS": 0.58, "r²SCAN": 0.53}, "absorbed_light_that_frees_the_carrier_eV": {"HSE06": 3.79, "DD-r²SCAN": 4.36, "HISS": 4.4, "r²SCAN": 3.17}, "doubts_on_the_cross_section": "In HSE06 the capture releases over three times its relaxation energy, where one vibration gives far too little, and other routes usually take over. An attractive centre often captures much faster through its hydrogen-like states.", "direct_multiphonon_cross_section_at_300_K_cm²": {"HSE06": 4.4e-22, "DD-r²SCAN": "under 1e-24", "HISS": 1.1e-24, "r²SCAN": 2.1e-19}, "in_HSE06": {"coupling_eV_per_u½Å": 0.019, "coupling_taken_at": "W_Hf–Zr_Hf(+1)", "Sommerfeld_factor_at_300_K": 21.0, "coefficient_at_300_K_cm³_per_s": 4.2e-15, "cross_section_cm²": {"150 K": 1.1e-22, "450 K": 3.7e-21}, "its_activation_energy_near_300_K_eV": 0.11}}, "hole_capture": {"reaction": "W_Hf–Zr_Hf(+1) + h⁺ → W_Hf–Zr_Hf(+2)", "centre": "repulsive", "energy_released_eV": {"HSE06": 2.82, "DD-r²SCAN": 3.15, "HISS": 3.15, "r²SCAN": 2.24}, "Marcus's_barrier_eV": {"HSE06": 1.0, "DD-r²SCAN": 1.26, "HISS": 1.17, "r²SCAN": 0.58}, "emitted_light_eV": {"HSE06": 1.93, "DD-r²SCAN": 2.22, "HISS": 2.17, "r²SCAN": 1.41}, "its_width_at_0_K_eV": {"HSE06": 0.53, "DD-r²SCAN": 0.54, "HISS": 0.55, "r²SCAN": 0.51}, "absorbed_light_that_frees_the_carrier_eV": {"HSE06": 3.76, "DD-r²SCAN": 4.13, "HISS": 4.17, "r²SCAN": 3.09}, "doubts_on_the_cross_section": "In HSE06 the capture releases over three times its relaxation energy, where one vibration gives far too little, and other routes usually take over. The coupling along the line is very weak, as it is where symmetry forbids it, so other vibrations, or a band just past the edge, may carry the capture.", "direct_multiphonon_cross_section_at_300_K_cm²": {"HSE06": "under 1e-24", "DD-r²SCAN": "under 1e-24", "HISS": "under 1e-24", "r²SCAN": "under 1e-24"}, "in_HSE06": {"coupling_eV_per_u½Å": 0.0024, "coupling_taken_at": "W_Hf–Zr_Hf(+2)", "Sommerfeld_factor_at_300_K": 0.0014}}, "agreement_between_methods": {"the_level_lies": {"in the gap's lower half": "HSE06, DD-r²SCAN, HISS and r²SCAN"}, "the_lower_barrier_on_the_curves_is": {"the electron's": "HSE06", "the hole's": "DD-r²SCAN", "neither, within 0.05 eV or both too high": "HISS and r²SCAN"}, "the_electron's_capture_is": {"inverted": "HSE06, DD-r²SCAN, HISS and r²SCAN"}, "the_hole's_capture_is": {"inverted": "HSE06, DD-r²SCAN, HISS and r²SCAN"}, "range_of_λ_among_the_hybrids_as_percent_of_its_mean": 8}, "atoms_in_HSE06": {"orbital_that_takes_the_carrier": "By Löwdin's projections at x = 0.5 and one k-point, which can make like atoms differ, it has 68% on W1 (mostly d), and 1% on the half of the atoms that is furthest from the defect.", "bonds_and_near_distances_that_change_most_Å_from_+2_to_+1": ["Hf2–O3 2.412 → 2.281", "O3–W1 1.957 → 2.084", "Hf1–O2 2.204 → 2.116", "O1–Zr1 2.284 → 2.202", "O2–W1 1.885 → 1.948", "O1–W1 1.849 → 1.912"], "columns": "atom | place at x = 0, in Å from the defect's middle | move to x = 1, in Å | moments at x = 0 and 1, in μB | Bader charges likewise", "nearest_atoms": ["W1 | -0.20 -1.07 1.32 | 0.00 0.01 0.03 | 0.00 0.77 | 3.23 2.88", "Zr1 | 0.20 1.07 -1.32 | 0.01 -0.02 0.02 | 0.00 0.01 | 2.74 2.73", "O1 | 0.90 0.27 0.69 | 0.00 0.06 -0.04 | 0.00 0.02 | -1.20 -1.26", "O2 | 1.33 -2.14 1.58 | 0.03 -0.07 0.02 | 0.00 0.03 | -1.23 -1.28", "O3 | -0.80 -2.45 0.06 | 0.01 -0.09 -0.07 | 0.00 0.03 | -1.30 -1.35", "O4 | -1.67 -0.06 2.20 | -0.04 0.03 0.06 | 0.00 0.02 | -1.31 -1.34", "O5 | 0.47 -0.50 3.14 | 0.03 0.03 0.01 | 0.00 0.02 | -1.28 -1.30", "O6 | 1.39 -0.44 -1.98 | 0.01 -0.01 -0.01 | 0.00 0.00 | -1.35 -1.35", "O7 | 1.91 2.11 -0.94 | 0.01 0.01 -0.02 | 0.00 0.00 | -1.35 -1.35", "O8 | -0.45 2.52 -2.70 | 0.00 0.00 0.00 | 0.00 0.00 | -1.39 -1.40", "O9 | -1.29 -0.10 -0.25 | -0.02 0.00 0.01 | 0.00 0.01 | -1.34 -1.35", "O11 | -0.93 0.01 -2.91 | 0.00 0.00 0.00 | 0.00 0.00 | -1.40 -1.40", "O12 | -0.87 2.59 -0.07 | -0.01 0.01 0.00 | 0.00 0.00 | -1.40 -1.40", "Hf1 | 2.69 -3.73 0.87 | -0.02 0.01 0.01 | 0.00 0.01 | 2.79 2.78", "Hf2 | 0.25 -4.15 -1.29 | -0.02 0.02 0.01 | 0.00 0.01 | 2.77 2.77"]}, "curves_in_HSE06": {"columns": "x | Q in u½Å | the cell's energy in eV above its own minimum, of W_Hf–Zr_Hf(+2) | of W_Hf–Zr_Hf(+1). Brackets mark a point that the curve leaves out, as one charge's electrons are changing their state there or before it, and a dash one that wasn't obtained.", "points": ["-1.88 | -2.94 | 2.621 | –", "-1.41 | -2.21 | 1.416 | (3.894)", "-0.94 | -1.48 | 0.613 | 2.523", "-0.47 | -0.74 | 0.147 | 1.423", "0.00 | 0.00 | 0.000 | 0.649", "0.25 | 0.39 | 0.040 | 0.362", "0.50 | 0.78 | 0.157 | 0.160", "0.75 | 1.18 | 0.349 | 0.040", "1.47 | 2.30 | 1.300 | 0.138", "1.98 | 3.10 | 2.321 | 0.598", "2.50 | 3.91 | 3.653 | 1.401", "3.04 | 4.76 | 5.355 | 2.605"]}, "host_crystal": {"primitive_cell_Å": ["5.1136 0.0000 -0.0068", "0.0000 5.1816 0.0000", "-0.8647 0.0000 5.2237"], "supercell_matrix": [[-1, 2, -1], [1, 2, 1], [2, -1, -1]], "nearest_image_Å": 12.4, "means_over_directions_in_r²SCAN": {"optical_permittivity": 4.55, "static_permittivity": 17.6, "mean_longitudinal_optical_phonon_meV": 83}, "masses_of_one_band_and_valley_in_HSE06": {"electron": {"density_of_states": 1.6, "harmonic_mean": 1.3}, "hole": {"density_of_states": 3.1, "harmonic_mean": 2.7}}}, "run_times": ["HSE06 relaxation and search for lower electronic states in our DFT code, 3 runs (144 atoms): 41 to 49 s each on one H100.", "HSE06 in our DFT code: both charges' relaxations, the points of both curves, and the searches for lower electronic states (144 atoms): 286 s on one H100.", "HSE06 relaxation of the perfect supercell, and band edges in the primitive cell, in our DFT code (144 atoms): 19 s on one H200.", "HSE06 electron–phonon couplings with the band edges in our DFT code (144 atoms): 171 s on one H100.", "DD-r²SCAN in our DFT code: both charges' relaxations, the points of both curves, and the searches for lower electronic states (144 atoms): 336 s on one H100.", "DD-r²SCAN relaxation of the perfect supercell, and band edges in the primitive cell, in our DFT code (144 atoms): 17 s on one H200.", "HISS in our DFT code: both charges' relaxations, the points of both curves, and the searches for lower electronic states (144 atoms): 423 s on one H100.", "HISS relaxation of the perfect supercell, and band edges in the primitive cell, in our DFT code (144 atoms): 49 s on one H200.", "r²SCAN in our DFT code: both charges' relaxations, the points of both curves, and the searches for lower electronic states (144 atoms): 1,438 s on 32 vCPUs (AMD EPYC 9755).", "r²SCAN relaxation of the perfect supercell, and band edges in the primitive cell, in our DFT code (144 atoms): 20 s on 32 vCPUs (AMD EPYC)."]}